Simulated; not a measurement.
{"formula": "Rb3Y2US6", "space_group": "C2/m", "property": "band gap", "method": {"name": "HSE06, without phonons or spin–orbit coupling", "program": "dft", "known_error": "We have no test on such magnets, and in our tests on four magnetic dioxides of actinides HSE06 missed the measured gap by 0.3 eV on average."}, "notes": ["The least direct gap is taken within one spin.", "HSE06's band edges were sought on its k-mesh, at points where the ground state's bands lie at or near their edges, and where its own levels pointed to a narrower gap. So a place that symmetry doesn't fix is usually taken from those bands, and is only rough.", "HSE06 with spin–orbit coupling isn't set up here for magnets.", "Spin–orbit coupling, which is left out, splits a partly filled f shell, and may change this gap markedly.", "Coordinates of k are in the reciprocal axes of the conventional cell.", "The remaining notes are on the crystal's structure and ground state.", "A partly filled 5f shell has several states in r²SCAN, and a calculation can end in one that is up to 0.1 eV per atom above the lowest, with another gap and another ranking of the magnetic orders.", "The ground state's moments on uranium are the spins alone, without the orbital moments that spin–orbit coupling brings. The real moments on uranium, and their order, may be quite different, or they may vanish.", "r²SCAN puts the filled 5f levels of uranium too high and the empty ones too low, so the real gap may be much wider than r²SCAN's.", "r²SCAN+rVV10 can choose the wrong magnetic order, or give one to a crystal that really has none."], "caution": "The crystal's structure or ground state is in some doubt; see the notes after the results.", "values": {"band_gap_eV": 0.97, "gap_type": "indirect", "valence_top_at": "near k = (0.33, 1, −0.33)", "conduction_bottom_at": "zone-boundary point k = (0, 1, 0)", "least_direct_gap_eV": 1.02, "least_direct_gap_at": "zone-boundary point k = (0, 1, 0)", "band_gap_with_spin_orbit_eV": null}, "structure": {"cell": {"a": 7.088, "b": 12.277, "c": 7.973, "beta": 107.24}, "sites": [["Rb", "2a", 0, 0, 0], ["Rb", "4g", 0, 0.3341, 0], ["Y", "4h", 0, 0.1667, 0.5], ["U", "2d", 0, 0.5, 0.5], ["S", "4i", 0.2251, 0, 0.6953], ["S", "8j", 0.2352, 0.33, 0.6955]], "relaxed_in": "r²SCAN+rVV10", "starting_structure": "a calculated one from the Alexandria database"}, "ground_state": {"method": "r²SCAN+rVV10", "program": "dft", "energy_above_hull_meV_per_atom": 4, "band_gap_eV": 0.12, "band_gap_with_spin_orbit_eV": 0.0, "magnetic_order": "ferromagnetic", "kind_of_order_is_decided_in_this_method": false}, "notes_on_the_results": {"notes": ["Both edges belong to the majority spin.", "The remaining notes are on the crystal's structure and ground state.", "The magnetic order is undecided, since the lowest states are too close to rank with confidence. The spins lie 7.1 Å or more apart and hardly couple, so they would be paramagnetic at all but the lowest temperatures."]}, "run_times": {"this_property": ["HSE06 single point with band energies, 2 runs (12 atoms, 3×3×3 k-mesh, bands at 7 k-points, spin-polarised): 2.5 to 7.4 min each on 16 vCPUs.", "PBEsol+U single point, 2 runs (12 atoms, 8 k-points, spin-polarised): 10 to 26 s each on 4 vCPUs (Intel Xeon).", "PBEsol+U search for the lowest filling of the orbitals (12 atoms, 8 k-points, spin-polarised, light settings): 95 s on 4 vCPUs (Intel Xeon).", "Together these used 2.8 vCPU-hours."]}}